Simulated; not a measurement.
{"formula": "Sr2H3F", "space_group": "Pmc2_1", "property": "band gap", "method": {"name": "HSE06, without phonons or spin–orbit coupling, but for the values that name the coupling", "program": "dft"}, "notes": ["HSE06's band edges were sought on its k-mesh, at points where the ground state's bands lie at or near their edges, and where its own levels pointed to a narrower gap. So a place that symmetry doesn't fix is usually taken from those bands, and is only rough.", "Coordinates of k are in the reciprocal axes of the conventional cell."], "values": {"band_gap_eV": 5.15, "gap_type": "indirect", "valence_top_at": "zone-boundary point k = (0, 0.5, 0)", "conduction_bottom_at": "zone-boundary point k = (0.5, 0.5, 0.5)", "least_direct_gap_eV": 5.38, "least_direct_gap_at": "near k = (0, 0.5, 0.4)", "band_gap_with_spin_orbit_eV": 5.15}, "structure": {"cell": {"a": 3.773, "b": 7.333, "c": 6.279}, "sites": [["Sr", "2a", 0, 0.1318, 0], ["Sr", "2b", 0.5, 0.3634, 0.4877], ["H", "2a", 0, 0.1815, 0.3846], ["H", "2a", 0, 0.4246, 0.7742], ["H", "2b", 0.5, 0.3204, 0.1001], ["F", "2b", 0.5, 0.0773, 0.7139]], "relaxed_in": "r²SCAN", "starting_structure": "a calculated one from the Alexandria database"}, "ground_state": {"method": "r²SCAN", "program": "dft", "energy_above_hull_meV_per_atom": 22, "band_gap_eV": 4.55, "magnetic_order": "none"}, "notes_on_the_results": {"notes": ["Spin–orbit coupling doesn't change the gap in r²SCAN on this structure, and so is taken not to change HSE06's."], "on_the_method": {"known_error": "In our tests on ten ionic halides to which it gave 4 to 6 eV, HSE06 was 1.1 to 2.6 eV narrower than the measured band gap."}}, "run_times": {"this_property": ["HSE06 single point with band energies (12 atoms, 45 k-points, bands at 10 k-points): 13 s on 16 vCPUs (Intel Xeon).", "r²SCAN+SOC single point with band energies (12 atoms, 48 k-points, with a search for the band edges over many further k-points): 13 s on 16 vCPUs (AMD EPYC).", "Together these used 6.9 vCPU-minutes.", "Of these, the runs added for a study of the band edges with spin–orbit coupling (methods run: r²SCAN+SOC) used 3.5 vCPU-minutes.", "A calculation may also rest on runs that weren't added for it."]}}